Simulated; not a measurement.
{"formula": "Ba3Ga2", "space_group": "P6_3/m", "property": "magnetic ground state among collinear orders", "method": {"name": "r²SCAN", "program": "dft", "known_error": "On metals with no moment on V to Ni or in an f shell in our tests, it told rightly whether a magnet has a net moment or is an antiferromagnet in 4 of 7, gave moments to 7 of 18 that have no magnetic order, and made weak magnets' moments several times too large. Its competing phases and elements may have used any of our builds. Put on one zero, their energies agreed within 0.13 meV per atom in nine of ten, but about one magnetic run in fifty ended in another state."}, "notes": ["The moments are spins alone, and a site's is that within a sphere whose radius is about 0.4 of its atom's shortest bond.", "A label such as Ga2 counts that element's sites, in the structure's order."], "caution": "Some of these results are doubtful; see the notes after them.", "structure": {"cell": {"a": 9.589, "c": 4.982}, "sites": [["Ba", "6h", 0.3844, 0.0948, 0.25], ["Ga", "2b", 0, 0, 0], ["Ga", "2c", "1/3", "2/3", 0.25]], "relaxed_in": "r²SCAN", "starting_structure": "a calculated one from the Open Quantum Materials Database"}, "values": {"magnetic_order": "antiferromagnetic", "kind_of_order_is_decided_in_this_method": true, "net_moment_μB_per_formula_unit": 0.0, "site_moments_μB": {"Ga2": [0.26, -0.26]}, "list_of_orders": [{"order": "the ground state's order (spins opposed in all of the Ga2–Ga2 pairs at 5.05 Å and half at 6.05 Å)", "energy_meV_per_magnetic_atom": -12.8}, {"order": "spins opposed in none of the Ga2–Ga2 pairs at 5.05 Å and all at 6.05 Å", "energy_meV_per_magnetic_atom": -3.6}, {"order": "parallel spins", "energy_meV_per_magnetic_atom": 0}, {"order": "spins opposed in none of the Ga2–Ga2 pairs at 5.05 Å and 2/3 at 6.05 Å", "energy_meV_per_magnetic_atom": 2.6}]}, "ground_state": {"method": "r²SCAN", "program": "dft", "energy_above_hull_meV_per_atom": 63}, "notes_on_the_results": {"notes": ["By their coarse meshes of k-points, the list's energies can be several meV off.", "Another structure of this formula, one built by analogy with a form of Eu₃Ga₂, in space group C2/c, lies 63 meV per atom below the crystal.", "Spins are opposed in all of the Ga2–Ga2 pairs at 4.98 Å and in half at 6.07 Å. The spins form (001) layers 2.5 Å apart, two up and two down. DFT often gives a metal weak moments that the real one lacks, so this one's may not be real.", "This is the lowest state found from six collinear starts. The list's distances and energies, per magnetic atom, are from rougher runs with fewer k-points, on the structure relaxed from parallel spins. With the two compared states relaxed and with the full k-points, this state lies 13.1 meV per magnetic atom below parallel spins. The list leaves out further states, from +3.6 up. The atoms that count as magnetic here are half of the Ga."]}}